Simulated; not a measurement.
{"formula": "ScSAt", "space_group": "Pmmn", "property": "effective masses", "method": {"name": "r²SCAN+rVV10 without spin–orbit coupling or phonons, as the bare bands' conductivity masses, averaged over each edge's carriers at 300 K", "program": "The DFT code and BoltzTraP2 26.3.1", "known_error": "Without spin–orbit coupling, masses in compounds of Tl, Pb, Bi, Po or At can be far off, and in our tests on two lead chalcogenides were about four times the measured ones or more."}, "notes": ["The layers lie in the ab plane.", "A carrier's mass is the harmonic mean over directions.", "The distance to the next band is the least at one k-point, among the states within 0.1 eV of the edge.", "Spin–orbit coupling on its heavy atoms can change the masses markedly.", "Coordinates of k are in the reciprocal axes of the conventional cell.", "The remaining notes are on the crystal's structure and ground state.", "Nearly all the compounds of At from which the hull is built are copies of like elements' compounds, so a missing competing phase is likelier than usual.", "Spin–orbit coupling, left out unless a result names it, is strong in At. In our r²SCAN tests it raised four astatides' formation energies by 0.2 eV per At atom, lowered KAtF₄'s by as much, and narrowed the astatides' gaps by up to 0.9 eV.", "The gap in r²SCAN+rVV10 is typically 20 to 30% too narrow, by our tests.", "With spin–orbit coupling a gap in r²SCAN+rVV10 is usually too narrow, so it needn't be nearer the real one than the gap without."], "caution": "Some of these results are doubtful; see the notes after them.", "values": {"electron_mass_mₑ": 1.6, "electron_masses_by_direction_mₑ": {"along b": 0.72, "along c": 3.6, "along a": 5.6}, "electron_mass_within_layers_mₑ": 1.3, "electron_density_of_states_mass_mₑ": 3.8, "effective_density_of_conduction_states_at_300_K_per_cm3": 1.8e+20, "conduction_bottom_at": "near k = (0.17, 0, 0.5)", "distance_to_the_next_conduction_band_eV": 0.0, "hole_mass_mₑ": 0.39, "hole_masses_by_direction_mₑ": {"along a": 0.17, "along c": 1.0, "along b": 1.2}, "hole_mass_within_layers_mₑ": 0.3, "hole_density_of_states_mass_mₑ": 0.56, "effective_density_of_valence_states_at_300_K_per_cm3": 1.1e+19, "valence_top_at": "Γ", "distance_to_the_next_valence_band_eV": 0.48}, "structure": {"origin_choice": 2, "cell": {"a": 3.958, "b": 5.063, "c": 9.21}, "sites": [["Sc", "2a", 0.25, 0.25, 0.1072], ["S", "2b", 0.25, 0.75, 0.073], ["At", "2b", 0.25, 0.75, 0.6519]], "relaxed_in": "r²SCAN+rVV10", "starting_structure": "a guess, made by putting other elements into another crystal's structure, with its cell estimated from like compounds, by learned potentials and a fit to DFT's volumes"}, "ground_state": {"method": "r²SCAN+rVV10", "program": "dft", "energy_above_hull_meV_per_atom": 0, "magnetic_order": "none"}, "notes_on_the_results": {"notes": ["HSE06 puts the conduction bottom near k = (0.25, 0, 0.5), so the electrons' masses may differ from these."]}, "run_times": {"this_property": ["r²SCAN+rVV10 single point with band energies, 2 runs (6 atoms, 60 k-points): 20 s (bands at 1 k-point) and 31 s (bands at 64 k-points) on 4 vCPUs (Intel Xeon).", "r²SCAN+rVV10 single point with band energies, 5 runs (6 atoms, 60 k-points): from 14 s (bands at 259 k-points) to 19 s (bands at 273 k-points) on 16 vCPUs (Intel Xeon), summing to 84 s.", "BoltzTraP2, band interpolation and Boltzmann transport (6 atoms, 6 bands, 818 irreducible k-points): 28 s on 4 vCPUs (AMD EPYC).", "Together these used 28 vCPU-minutes."]}}